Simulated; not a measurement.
{"formula": "CdSiP2", "space_group": "I-42d", "property": "the optical frequencies, with the atoms that move in each", "method": {"name": "lattice dynamics at Γ, starting from the crystal as relaxed in vdW-DF-cx", "program": "VASP 6.6.1", "run_in": "vdW-DF-cx", "as_run": ["VASP calculated the vibrations at Γ from displacements in vdW-DF-cx, for the relaxed crystal."], "in_general": "The harmonic frequencies at the zone centre of the primitive cell are calculated in the ground state's own method and magnetic order, for a metal or an insulator. They leave out the longitudinal shift, anharmonicity and the rest of the zone, so they can't show that a crystal is stable. Against 15 or more crystals' measurements, r²SCAN's and HSE06's highest frequency was typically 2 or 3% off, more if soft. Our DFT code gives the force constants, or VASP the forces on displaced atoms, from which our own scripts take them. The scripts impose the crystal's symmetry and the acoustic sum rule, and find the modes."}, "notes": ["VASP calculated the vibrations at Γ from displacements in vdW-DF-cx, for the relaxed crystal."], "values": {"lowest_optical_vibration_at_Γ_in_cm⁻¹": 60, "highest_vibration_at_Γ_without_the_longitudinal_shift_in_cm⁻¹": 474}, "structure": {"cell": {"a": 5.666, "c": 10.498}, "sites": [["Cd", "4a", 0, 0, 0], ["Si", "4b", 0, 0, 0.5], ["P", "8d", 0.2931, 0.25, 0.125]], "relaxed_in": "vdW-DF-cx", "starting_structure": "a calculated one from the Open Quantum Materials Database"}, "notes_on_the_results": {"notes": ["Optical vibrations at Γ in cm⁻¹, each with the element that has the largest share of its kinetic energy: 60 (×2, 81% Cd), 84 (91% Cd), 104 (36% Cd), 149 (×2, 35% P), 240 (×2, 48% P), 282 (×2, 85% P), 293 (100% P), 293 (85% P), 304 (59% P), 318 (100% P), 373 (100% P), 440 (65% Si), 442 (×2, 61% Si), 474 (×2, 53% Si), 474 (55% P). In a polar crystal these are the transverse frequencies.", "Each element's frequency in cm⁻¹, if one of its atoms moved in every primitive cell, all in step, with the other atoms held, as a root mean square over sites and directions: Cd 122, Si 365 and P 318. The root mean square of all the frequencies at Γ, with the three acoustic ones as zero, is 296 cm⁻¹."]}, "run_times": {"this_calculation": ["VASP, vdW-DF-cx forces in one displaced cell for Γ phonons, 7 runs (8 atoms, 147 k-points): 65 s to 2.6 min each on 16 vCPUs, summing to 13 min."]}}